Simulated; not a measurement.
{"formula": "Ba3YHf2O9", "space_group": "P-3m1", "property": "band gap", "method": {"name": "HSE06, without phonons or spin–orbit coupling", "program": "dft", "known_error": "In our tests HSE06 and r²SCAN disagreed on which magnets are half-metals, as on Co₂MnSi and Co₂FeSi, and we have no test of one spin's gap against measurement."}, "notes": ["HSE06 exaggerates a metal's splitting of the spins, and can make a half-metal of one that really has no such gap, or no moments.", "The calculation keeps the crystal's symmetry, so it could miss a gap that needs orbitals or charges to order, or atoms to pair.", "The remaining notes are on the crystal's structure and ground state.", "r²SCAN can give a metal moments that are too large, or that the real one lacks, and can choose the wrong order."], "caution": "The crystal's structure or ground state is in some doubt; see the notes after the results.", "structure": {"cell": {"a": 6.017, "c": 7.387}, "sites": [["Ba", "1a", 0, 0, 0], ["Ba", "2d", "1/3", "2/3", 0.3343], ["Y", "1b", 0, 0, 0.5], ["Hf", "2d", "1/3", "2/3", 0.8378], ["O", "3e", 0.5, 0, 0], ["O", "6i", 0.1728, 0.8272, 0.6768]], "relaxed_in": "r²SCAN", "starting_structure": "a calculated one from the Alexandria database"}, "values": {"band_gap_eV": 0.0, "gap_of_one_spin_eV": 5.91, "sizes_of_the_largest_moments_within_atomic_spheres_μB": {"O": 0.14}}, "ground_state": {"method": "r²SCAN", "program": "dft", "energy_above_hull_meV_per_atom": 57, "band_gap_eV": 0.0, "band_gap_with_spin_orbit_eV": 0.0, "magnetic_order": "ferromagnetic", "kind_of_order_is_decided_in_this_method": false}, "notes_on_the_results": {"notes": ["It is a half-metal in HSE06: the majority spin has a gap of 5.91 eV, with the Fermi level about 0.4 eV above the gap's lower edge.", "In r²SCAN it is a half-metal too.", "The remaining notes are on the crystal's structure and ground state.", "The magnetic order is undecided, since the lowest states are too close to rank with confidence.", "The ground state's Fermi level lies about 0.2 eV below a gap of about 4.5 eV, with 1 hole between them for every 15 atoms. The crystal's carriers and moments are those of holes in its anions' p bands. A functional without exact exchange spreads such holes too far, and so can a hybrid on the same symmetric structure. A real crystal would probably trap them, on single anions or in bonds between two, and not be a magnetic metal."]}, "run_times": {"this_property": ["HSE06 single point with band energies (15 atoms, 100 k-points, bands at 7 k-points, spin-polarised): 2.5 min on 16 vCPUs (AMD EPYC)."]}}